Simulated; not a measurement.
{"formula": "Na2CaMgF6", "space_group": "P2_1/c", "property": "refractive index and optical absorption", "method": {"name": "r²SCAN by independent particles, moved to HSE06's gap, without excitons, local fields, phonons or spin–orbit coupling", "program": "dft", "known_error": "In our tests on 54 crystals with direct gaps over 1.2 eV, it missed the refractive index measured below the gap by 3% on average, while Abbe numbers were about a quarter too high, and absorption near the edge was often only half the measured."}, "notes": ["The onsets rest on HSE06's gap, which is too narrow in such halides, and leave out excitons, which lower a real edge and so take back part of that error. In our tests on five, that gap lay from 1.5 eV under the measured edge of absorption to 0.3 above it.", "The remaining notes are on the crystal's structure and ground state.", "The gap of a halide in r²SCAN is typically 25 to 35% too narrow, by our tests."], "values": {"refractive_index_at_long_wavelengths": 1.38, "electronic_permittivity": 1.9, "refractive_index_at_589_nm": 1.38, "birefringence_at_long_wavelengths": 0.003, "birefringence_at_589_nm": 0.003, "abbe_number": 110, "onset_of_direct_absorption_at_1_per_μm_eV": 9.11, "onset_above_band_gap_eV": 0.04, "onset_of_direct_absorption_at_10_per_μm_eV": 9.56, "direct_absorption_at_589_nm_per_μm": 0, "efficiency_of_an_ideal_solar_cell_0.5_μm_thick_by_direct_absorption_percent": 0.0}, "structure": {"cell": {"a": 5.5, "b": 5.749, "c": 9.651, "beta": 124.35}, "sites": [["Na", "4e", 0.2654, 0.0584, 0.7475], ["Ca", "2a", 0, 0, 0], ["Mg", "2d", 0.5, 0, 0.5], ["F", "4e", 0.1449, 0.0574, 0.2669], ["F", "4e", 0.2668, 0.6806, 0.0594], ["F", "4e", 0.3963, 0.2109, 0.0704]], "relaxed_in": "r²SCAN", "starting_structure": "a calculated one from the Alexandria database"}, "ground_state": {"method": "r²SCAN", "program": "dft", "energy_above_hull_meV_per_atom": 41, "magnetic_order": "none"}, "notes_on_the_results": {"notes": ["Every transition is moved up by 1.34 eV, which makes the least direct gap 9.08 eV, as in HSE06. That is also its band gap, to within 0.02 eV.", "The transition across r²SCAN's least direct gap, at Γ, is allowed: its Kane energy 2|p|²/m is 2.38 eV, as a mean over polarisations. Another strong transition lies only 0.12 eV higher, and isn't counted.", "Some polarisation reaches 1 per μm at 9.08 eV, and at 9.20 eV all of them do, a spread of 0.13 eV. The first polarisation lies perpendicular to the ab plane and the last along a, 89° apart.", "Up to 16 eV, the mean ε₂, smoothed by 0.1 eV, has peaks of 1.8 at 11.9 eV and 1.6 at 14.4 eV."]}, "run_times": {"this_property": ["HSE06 single point with band energies (20 atoms, 24 k-points, bands at 6 k-points): 17 s on 16 vCPUs (Intel Xeon).", "r²SCAN single point with independent-particle optics (20 atoms, 72 k-points, 36-point k-mesh for the optics, 158 bands, k·p interpolation between the k-points): 83 s on 4 vCPUs (Intel Xeon).", "r²SCAN single point with independent-particle optics (20 atoms, 72 k-points, 1 k-point for the optics, 56 empty bands): 23 s on 4 vCPUs (Intel Xeon).", "Together these used 12 vCPU-minutes."]}}